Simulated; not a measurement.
{"formula": "MnC12N4H8Br2", "space_group": "Pnnm", "property": "a calculation that gave no result", "of": {"calculation": "magnetocrystalline anisotropy", "settings": {"functional": "r2SCAN", "self-consistent": false}}, "method": {"name": "magnetocrystalline anisotropy, for the crystal as relaxed in r²SCAN+rVV10", "program": "dft"}, "notes": ["The remaining notes are on the crystal's structure and ground state.", "Without a U, the gap in r²SCAN+rVV10 of a compound with moments on an open d shell can be several times too narrow.", "r²SCAN+rVV10 can choose the wrong magnetic order, or give one to a crystal that really has none."], "structure": {"cell": {"a": 7.034, "b": 27.016, "c": 3.757}, "sites": [["Mn", "2a", 0, 0, 0], ["C", "4g", -0.0037, 0.2032, 0], ["C", "4g", 0.0423, 0.1147, 0], ["C", "4g", 0.1221, 0.162, 0], ["C", "4g", 0.3201, 0.1669, 0], ["C", "4g", 0.3371, 0.0783, 0], ["C", "4g", 0.4273, 0.1239, 0], ["N", "4g", 0.1151, 0.7653, 0], ["N", "4g", 0.1474, 0.0737, 0], ["H", "4g", 0.1103, 0.8904, 0], ["H", "4g", 0.3848, 0.2031, 0], ["H", "4g", 0.418, 0.0442, 0], ["H", "4g", 0.4191, 0.8746, 0], ["Br", "4g", 0.2604, 0.4669, 0]], "relaxed_in": "r²SCAN+rVV10", "starting_structure": "a measured one from the Crystallography Open Database"}, "ground_state": {"method": "r²SCAN+rVV10", "program": "dft", "energy_above_hull_meV_per_atom": 280, "magnetic_order": "antiferromagnetic"}, "notes_on_the_results": {"notes": ["The anisotropy is not settled, since the spins' response to spin–orbit coupling comes out unstable. An unstable response may be the method's fault, or the calculated collinear order may be no minimum.", "The remaining notes are on the crystal's structure and ground state.", "Its volume ends 5% smaller than in the measured structure from which it began. The calculation leaves out thermal and zero-point expansion."]}, "run_times": {"this_calculation": ["r²SCAN single point with force-theorem magnetic anisotropy, stopped by an error, 3 runs (108 atoms, 12 k-points, spin-polarised): 13 to 17 min each on 16 vCPUs (AMD EPYC), summing to 45 min."]}}